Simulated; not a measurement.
{"formula": "C19H15NOS2", "space_group": "P2_1", "property": "orbital make-up of the electronic states", "method": {"name": "r²SCAN+rVV10, with Löwdin's projections of the states", "program": "our DFT code", "known_error": "In our tests on 61 crystals, our DFT code and VASP agreed within 0.05 eV on a centre and 1 point on a share nine times in ten, but another choice of orbitals often changes a share by 10 to 60% of itself, and typically moves a centre by 0.1 eV, or by 0.3 for an early metal's d and 0.7 for a metal's p."}, "notes": ["Our DFT code projects the states on free atoms' orbitals, made orthogonal by Löwdin's method, and our own script averages over energy, so counts and shares are approximate.", "A shell's centre is the mean energy of the middle 80% of its filled states, over all its element's atoms, and its marks are the means around their 10% and 90% points. Its count includes its share of the bonds, so a formally empty shell has one too.", "Energies are from the valence-band top, and states are counted down to −12 eV. A shell may have gaps between its marks, so its centre is a mean and needn't be a level. Weight in a distant band can pull a mark far out, and the centre too.", "The shares of the highest filled and the lowest empty state are means over any states that are degenerate with them. Those within 0.3 eV can differ, since a flatter band nearby can outweigh that state.", "The rest of the states lies in shells that aren't named, such as most elements' outer s, or in no orbital, as between the atoms.", "The remaining notes are on the crystal's structure and ground state.", "In a crystal of molecules, the gap in r²SCAN+rVV10 was typically 35 to 45% narrower than by G₀W₀ in our tests."], "caution": "Some of these results are doubtful; see the notes after them.", "values": {"filled_shells": {"C 2p": {"electrons_per_atom": 2.8, "centre_eV": -4.61, "lower_mark_eV": -8.9, "upper_mark_eV": -0.8}, "H 1s": {"electrons_per_atom": 0.7, "centre_eV": -5.73, "lower_mark_eV": -9.4, "upper_mark_eV": -3.1}, "O 2p": {"electrons_per_atom": 4.7, "centre_eV": -3.68, "lower_mark_eV": -7.1, "upper_mark_eV": -1.1}, "N 2p": {"electrons_per_atom": 3.5, "centre_eV": -5.89, "lower_mark_eV": -10.2, "upper_mark_eV": -0.9}, "S 3p": {"electrons_per_atom": 3.9, "centre_eV": -2.68, "lower_mark_eV": -6.9, "upper_mark_eV": -0.3}}, "shares_within_0.3_eV_of_the_valence_band_top_percent": {"C 2p": 72, "S 3p": 14, "N 2p": 8, "O 2p": 4, "H 1s": 1, "the rest": 2}, "shares_within_0.3_eV_of_the_conduction_band_bottom_percent": {"C 2p": 64, "S 3p": 16, "O 2p": 6, "N 2p": 3, "H 1s": 1, "the rest": 10}, "shares_of_the_highest_filled_state_percent": {"C 2p": 63, "N 2p": 17, "S 3p": 11, "O 2p": 7, "the rest": 1}, "shares_of_the_lowest_empty_state_percent": {"C 2p": 64, "S 3p": 15, "O 2p": 6, "N 2p": 2, "H 1s": 2, "the rest": 11}}, "structure": {"cell": {"a": 8.339, "b": 8.166, "c": 11.984, "beta": 109.04}, "sites": [["C", "2a", 0.0209, 0, 0.1192], ["C", "2a", 0.0342, 0.0575, 0.2444], ["C", "2a", 0.0422, 0.7284, 0.756], ["C", "2a", 0.0478, 0.4207, 0.7116], ["C", "2a", 0.084, 0.4012, 0.6078], ["C", "2a", 0.0859, 0.2963, 0.7959], ["C", "2a", 0.1592, 0.2551, 0.5901], ["C", "2a", 0.1574, 0.1496, 0.7793], ["C", "2a", 0.1931, 0.1309, 0.6743], ["C", "2a", 0.227, 0.7337, 0.8263], ["C", "2a", 0.299, 0.789, 0.9398], ["C", "2a", 0.3191, 0.8589, 0.3401], ["C", "2a", 0.3166, 0.7644, 0.4367], ["C", "2a", 0.3584, 0.7865, 0.2469], ["C", "2a", 0.3496, 0.5975, 0.438], ["C", "2a", 0.3878, 0.619, 0.2474], ["C", "2a", 0.3828, 0.5245, 0.3428], ["C", "2a", 0.4578, 0.2203, 0.1029], ["C", "2a", 0.4786, 0.7817, 0.9804], ["H", "2a", 0.0256, 0.3154, 0.2061], ["H", "2a", 0.0203, 0.7658, 0.6646], ["H", "2a", 0.0548, 0.4974, 0.5415], ["H", "2a", 0.0524, 0.2721, 0.9646], ["H", "2a", 0.1939, 0.2372, 0.5114], ["H", "2a", 0.1876, 0.0551, 0.8462], ["H", "2a", 0.2231, 0.8381, 0.99], ["H", "2a", 0.2518, 0.0183, 0.6591], ["H", "2a", 0.2871, 0.8216, 0.5092], ["H", "2a", 0.3647, 0.8626, 0.1745], ["H", "2a", 0.3485, 0.5241, 0.5132], ["H", "2a", 0.3277, 0.1976, 0.0971], ["H", "2a", 0.4068, 0.3939, 0.3436], ["H", "2a", 0.4162, 0.5627, 0.1739], ["H", "2a", 0.442, 0.3206, 0.9328], ["O", "2a", 0.0648, 0.0765, 0.0459], ["N", "2a", 0.0441, 0.3467, 0.8946], ["S", "2a", 0.2643, 0.0698, 0.3321], ["S", "2a", 0.3828, 0.6707, 0.7699]], "relaxed_in": "r²SCAN+rVV10", "starting_structure": "a measured one from the Crystallography Open Database"}, "ground_state": {"method": "r²SCAN+rVV10", "program": "our DFT code", "energy_above_hull_meV_per_atom": 183, "magnetic_order": "none"}, "notes_on_the_results": {"notes": ["What a shell has below the lowest energy that is counted, as in the 2s bands of N, O and F, is left out, so its count can be short. That limit may run through a band here, so the marks and centres of N 2p may depend on it.", "The remaining notes are on the crystal's structure and ground state.", "Its volume ends 5% smaller than in the measured structure from which it began. The calculation leaves out thermal and zero-point expansion."]}, "run_times": {"this_property": ["Our DFT code, r²SCAN+rVV10 single point with density of states (76 atoms, 36 k-points, 245-point k-mesh for the density of states): 5.4 min on 16 vCPUs (Intel Xeon)."]}}